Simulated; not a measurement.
{"formula": "NaPrTe2", "space_group": "Fd-3m", "property": "lattice thermal conductivity", "of": {"temperature_K": 300}, "method": {"name": "the phonons' Boltzmann equation with three-phonon, four-phonon and isotope scattering, and wave-like tunnelling between branches, on forces from r²SCAN+rVV10", "program": "Our DFT code, phono3py 4.13 and FourPhonon 1.3, with our own scripts for the force constants", "known_error": "In our test of r²SCAN near 300 K on 44 crystals that are bonded in three dimensions, it lay typically 13% above single crystals' measured values and 50% above polycrystals', and one in ten was off by a factor of 2."}, "notes": ["The conductivity is a mean over directions, for the perfect lattice as it is at 0 K, whether or not that survives to this temperature.", "The force constants were fitted to the forces in 40 randomly displaced supercells, with Born charges found by perturbation theory in our DFT code with r²SCAN.", "The strongest bonds set the cubic forces' share, which says little of a loosely held atom.", "The carriers' medians are weighted by the heat that each mode carries, and that of the free path needn't be the product of the other two. These medians follow whichever modes still carry the heat, so more scattering can raise them.", "Branches are counted from the lowest at each wavevector.", "The phonons' mesh has 343 wavevectors, and a listed mode's share of the heat is that of all its equivalent wavevectors together. The modes nearest Γ also stand for the longer waves that the mesh misses, so their shares, and those of the lowest frequencies, depend on the mesh.", "Tunnelling between branches is in the conductivity, and is left out of the shares of the heat and of the medians.", "This cell is nearly made up of copies of a smaller one, whose branches it folds together, so tunnelling's share isn't settled. In our test, on structures that a learned potential relaxed and with its forces, practically pure MgO, Si and AlN in cells of 16 to 64 atoms got 11 to 25% less conductivity than in their own cells, and up to 22% of it counted as tunnelling, against under 1%.", "The 4f levels of Pr, which scatter phonons and hold heat in a real crystal, are left out.", "Wavevectors q are in the reciprocal axes of the conventional cell.", "Our tests of these vibrations against measurement had no crystal with a partly filled 4f shell in the core.", "The values leave out spin–orbit coupling.", "The remaining notes are on the crystal's structure and ground state.", "Pr is calculated as trivalent, with its 4f electrons held in the core, so their moment and levels are left out. Its PAW file is pslibrary's, regenerated with an added f projector that was set by agreement with VASP.", "The gap in r²SCAN+rVV10 is typically 20 to 30% too narrow, by our tests.", "With spin–orbit coupling a gap in r²SCAN+rVV10 is usually too narrow, so it needn't be nearer the real one than the gap without.", "The ground state's values with spin–orbit coupling are our DFT code's without it, plus the changes that VASP finds in r²SCAN, since our DFT code can't add it with our PAW files that hold 4f electrons in the core."], "caution": "The crystal's structure or ground state is in some doubt; see the notes after the results.", "values": {"conductivity_W_per_m_K": 1.8, "isotopically_pure_conductivity_W_per_m_K": 1.8, "conductivity_in_100_nm_grains_W_per_m_K": 1.1, "frequency_below_which_heat_is_carried_in_100_nm_grains_cm-1": {"50%": 38, "90%": 106}, "percent_of_heat_by_the_lowest_three_branches_in_100_nm_grains": 55, "lattice_thermal_diffusivity_mm2_per_s": 1.5, "isochoric_heat_capacity_MJ_per_m3_K": 1.22, "heat_carriers": {"median_free_path_nm": 31, "median_speed_km_per_s": 1.6, "median_lifetime_ps": 18, "percent_of_heat_capacity_that_carries_half_the_heat": 0.66}, "frequency_below_which_heat_is_carried_cm-1": {"50%": 26, "90%": 89}, "percent_of_heat_by_frequency_cm-1": {"0 to 20": 28, "20 to 40": 43, "40 to 60": 12, "60 to 80": 6, "80 to 100": 5, "100 to 120": 4, "over 120": 3}, "percent_of_heat_by_branch": {"1": 33, "2": 18, "3": 20, "4": 2, "5": 2, "6": 3, "7 to 48": 22}, "modes_that_carry_the_most_heat": [{"branch": 3, "at": "q = (1/7, 1/7, 1/7)", "equivalent_wavevectors": 8, "frequency_cm-1": 20, "speed_km_per_s": 3.1, "lifetime_ps": 62, "percent_of_heat": 11.8}, {"branch": 1, "at": "q = (2/7, 2/7, 0)", "equivalent_wavevectors": 12, "frequency_cm-1": 18, "speed_km_per_s": 1.7, "lifetime_ps": 140, "percent_of_heat": 9.2}, {"branch": 1, "at": "q = (2/7, 0, 0)", "equivalent_wavevectors": 6, "frequency_cm-1": 13, "speed_km_per_s": 1.6, "lifetime_ps": 210, "percent_of_heat": 8.0}, {"branch": 2, "at": "q = (2/7, 0, 0)", "equivalent_wavevectors": 6, "frequency_cm-1": 13, "speed_km_per_s": 1.6, "lifetime_ps": 210, "percent_of_heat": 8.0}, {"branch": 1, "at": "q = (4/7, 2/7, 0)", "equivalent_wavevectors": 24, "frequency_cm-1": 27, "speed_km_per_s": 1.4, "lifetime_ps": 59, "percent_of_heat": 4.4}, {"branch": 2, "at": "q = (3/7, 1/7, 1/7)", "equivalent_wavevectors": 24, "frequency_cm-1": 23, "speed_km_per_s": 1.9, "lifetime_ps": 14, "percent_of_heat": 2.3}, {"branch": 3, "at": "q = (2/7, 2/7, 0)", "equivalent_wavevectors": 12, "frequency_cm-1": 33, "speed_km_per_s": 2.7, "lifetime_ps": 12, "percent_of_heat": 2.2}, {"branch": 1, "at": "q = (3/7, 1/7, 1/7)", "equivalent_wavevectors": 24, "frequency_cm-1": 22, "speed_km_per_s": 1.6, "lifetime_ps": 18, "percent_of_heat": 2.0}], "heat_capacity_weighted_anharmonic_linewidth_percent_of_frequency": 2.7, "that_linewidth_without_four_phonon_scattering_percent": 1.4, "cubic_forces_at_classical_thermal_displacements_percent_of_harmonic": 23, "four_phonon_percent_of_heat_carrying_phonons_scattering": 10, "tunnelling_percent_of_conductivity": null}, "structure": {"origin_choice": 2, "cell": {"a": 12.869}, "sites": [["Na", "16c", 0, 0, 0], ["Pr", "16d", 0.5, 0.5, 0.5], ["Te", "32e", 0.2516, 0.2516, 0.2516]], "relaxed_in": "r²SCAN+rVV10", "starting_structure": "a measured one from the Crystallography Open Database"}, "ground_state": {"method": "r²SCAN+rVV10", "program": "our DFT code", "energy_above_hull_meV_per_atom": 0, "magnetic_order_without_4f_moments": "none"}, "notes_on_the_results": {"notes": ["The conductivity would be 13% higher without four-phonon scattering, and unchanged in the relaxation-time approximation.", "Our own correction for the longest sound waves, which phono3py's mesh samples poorly, gives 14% of the conductivity.", "The grains' walls are taken to scatter every phonon. The conductivity in grains includes 0.16 W/(m K) of tunnelling, which was calculated again with the walls' scattering added to the modes' widths.", "Tunnelling isn't calculated again for the mean values without four-phonon scattering and with one isotope of each element, but is held at 0.15 W/(m K).", "By the fitted force constants, the lowest optical mode at Γ is 41 cm⁻¹, with 52% of its kinetic energy on Te and 45% on Pr; and the lowest mode of the waves that double the cell, at X, is 31 cm⁻¹, moving the atoms mostly across the wavevector, with 58% of its kinetic energy on Te and 37% on Pr. Under 40 cm⁻¹ the fit can be off by tens of cm⁻¹, and can hide a weak instability. A mode can be low because its atoms are heavy, so these shares needn't show which atom is held most loosely.", "A separate calculation of its harmonic spectrum, by frozen waves, found no imaginary mode at its own wavevectors.", "The remaining notes are on the crystal's structure and ground state.", "The ground state's band edges weren't searched for again with spin–orbit coupling, so its gap with that may be too wide."]}, "run_times": {"this_property": ["Drawing of randomly displaced supercells: 1 s on 4 vCPUs (AMD EPYC).", "Our DFT code, r²SCAN+rVV10 single point, 44 runs: from 11 s (64 atoms, 2 k-points) to 67 s (80 atoms, 9 k-points) on 16 vCPUs (AMD EPYC), summing to 18 min.", "Our DFT code, r²SCAN DFPT permittivity and Born charges with their ground state (16 atoms, 4×4×4 k-mesh, 6×6×6 k-mesh for the field's response in a reduced basis): 5.9 min on 16 vCPUs (AMD EPYC).", "phono3py and FourPhonon, phonon Boltzmann transport with three-phonon scattering and randomly sampled four-phonon processes, after a fit of force constants to given forces (16 atoms, 343 three-phonon q-points): 73 s on 16 vCPUs (AMD EPYC).", "Together these used 6.7 vCPU-hours."]}}